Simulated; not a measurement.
{"material": "amorphous C₉₀Si₁₀ at 3.235 g/cm³", "nominal_atomic_percent": {"C": 90.0, "Si": 10.0}, "how_its_cells_were_made": "Learned potentials (NEPs) cooled 6 melts of about 100 atoms (starting temperature 5300 to 5700 K) at 13 to 750 K/ps, at the stated density. Of several coolings of each, the amorphous one of lowest energy was annealed by the learned potential PET-MAD. The amorphous ones were 5 from NEP89. VASP, in r²SCAN+rVV10 without spin, then relaxed each glass's atoms at 0 K. Springs hindered gas molecules from forming while it was hot. The density is an input. So fast a quench leaves far more dangling bonds than a real film has, and the composition may really crystallise or unmix.", "remarks": ["Some of these results are doubtful; see the notes after them."], "cell": "Number 2 of 5. One cell's values scatter about the glass's.", "atoms_in_the_cell": {"C": 90, "Si": 10}, "structure": {"method": "A learned potential's quench, last relaxed in r²SCAN+rVV10 by our DFT code.", "cubic_cell_side_angstrom": 8.875, "positions_angstrom": {"C": [[6.52, 1.93, 5.49], [7.98, 2.57, 1.12], [3.27, 8.04, 6.61], [4.43, 4.94, 2.52], [3.05, 8.47, 7.91], [8.59, 0.04, 0.57], [8.4, 7.39, 5.99], [1.3, 0.15, 0.75], [4.6, 3.1, 0.33], [2.34, 3.72, 8.38], [4.18, 7.2, 0.94], [1.47, 5.9, 6.55], [2.89, 4.03, 7.13], [1.18, 6.16, 7.93], [5.92, 2.37, 6.78], [8.23, 7.46, 0.68], [1.01, 3.43, 8.66], [8.4, 1.58, 3.6], [0.92, 6.91, 5.6], [6.12, 0.88, 3.0], [6.91, 6.9, 3.41], [8.54, 5.21, 4.22], [0.14, 3.93, 3.54], [7.63, 3.03, 8.54], [1.38, 8.28, 3.13], [1.45, 6.52, 1.4], [0.61, 3.11, 1.18], [5.29, 8.68, 2.97], [4.27, 4.3, 7.25], [2.56, 8.04, 4.17], [7.82, 2.96, 3.53], [6.9, 4.37, 8.48], [5.61, 6.71, 1.37], [1.45, 0.54, 5.84], [6.51, 7.16, 7.77], [4.09, 8.58, 0.16], [6.57, 4.75, 7.06], [5.64, 5.15, 1.63], [2.6, 4.7, 4.64], [2.04, 6.24, 0.06], [3.89, 0.9, 1.26], [1.77, 0.09, 8.24], [6.94, 4.75, 2.3], [2.36, 4.95, 6.07], [0.23, 7.35, 3.2], [0.06, 3.15, 7.73], [5.13, 5.64, 4.85], [7.55, 0.58, 2.86], [7.64, 0.99, 1.27], [5.69, 2.26, 2.51], [5.47, 4.11, 4.99], [3.34, 7.67, 2.12], [3.2, 6.86, 3.48], [5.49, 3.83, 6.51], [7.04, 3.17, 2.28], [1.92, 7.93, 1.76], [3.25, 4.88, 1.52], [7.85, 8.01, 3.6], [7.72, 8.29, 5.08], [0.59, 4.32, 2.09], [1.89, 5.27, 2.2], [5.08, 1.9, 1.15], [6.81, 6.88, 0.4], [5.76, 8.37, 7.25], [3.52, 5.96, 0.3], [0.01, 6.67, 1.78], [8.27, 5.26, 1.58], [8.66, 6.49, 8.3], [4.64, 5.31, 8.24], [7.29, 5.61, 3.5], [7.89, 7.1, 7.23], [5.73, 5.98, 7.25], [5.23, 0.3, 8.34], [6.82, 3.19, 4.73], [5.11, 6.41, 5.96], [3.92, 0.11, 2.57], [4.69, 7.83, 6.18], [6.17, 1.17, 0.29], [3.21, 3.54, 0.72], [1.02, 0.58, 7.22], [2.05, 8.04, 5.57], [5.63, 7.2, 2.85], [4.57, 6.19, 3.53], [3.18, 0.49, 3.84], [2.11, 5.75, 3.65], [0.73, 6.3, 4.19], [7.71, 5.51, 0.18], [5.51, 4.4, 0.3], [6.81, 1.96, 8.01], [0.18, 3.04, 6.27]], "Si": [[4.31, 1.82, 7.48], [4.32, 3.45, 3.7], [8.49, 1.25, 5.41], [8.13, 0.58, 7.71], [7.88, 4.36, 5.77], [6.05, 0.13, 5.44], [3.01, 1.61, 5.34], [1.45, 3.3, 4.86], [1.37, 1.26, 3.31], [2.21, 1.92, 1.34]]}}, "density": {"method": "It's an input.", "g_per_cm3": 3.24}, "pressure": {"method": "The static pressure at that density, in r²SCAN+rVV10 by our DFT code.", "known_error": "It was within 1.5 GPa of VASP's in 19 films. It depends on the quench, and isn't a prediction of a deposited film's stress.", "gpa": 7.8}, "thermal_conductivity": {"method": "Calculated by the harmonic theory of Allen and Feldman, in r²SCAN+rVV10 without spin, by our plane-wave PAW DFT code. That relaxed the cell's atoms again at its volume, to 0.003 eV/Å, and found its force constants by perturbation theory, at 500 eV and the k-point (¼, ¼, ¼). They were interpolated to 4×4×4 wavevectors. The long-ranged forces of the Born charges are left out in this cell, where the filled and empty levels at that k-point, which may be a defect's, lie within 0.5 eV, and the levels there are smeared by 0.05 eV. A mode's diffusivity sums its couplings to the others by the heat flux, and we gave that sum's delta function a Gaussian's standard deviation of 2.8 meV, which is four spacings of the lower half of the modes. The modes have Bose–Einstein statistics, and the structure is frozen at every temperature. Anharmonicity, the long free paths of sound waves, any electrons' heat and a film's interfaces are left out.", "known_error": "It failed its check, and can read far too low. For 17 films of silicon nitride, silicon and carbon at room temperature, it gave a median 0.7 of the measured value, and 0.4 to 1.0 for eight in ten. It told them apart no better than one constant does. Hydrogenated silicon came out at a third of the measured value, and a bulk diamond-like carbon at under a tenth. Three carbon films read 0.8 to 1.5 at room temperature, and 0.4 to 0.9 at 100 K.", "cautions": ["Some of these results are doubtful; see the notes after them."], "at_300_k_w_per_m_k": 1.68, "along_x_y_and_z_at_300_k_w_per_m_k": [1.87, 1.42, 1.75], "by_temperature_w_per_m_k": {"100 K": 0.386, "150 K": 0.722, "200 K": 1.07, "250 K": 1.4, "300 K": 1.68, "400 K": 2.11, "500 K": 2.4, "600 K": 2.59}, "notes_on_the_results": {"cautions": ["In this cell, halving or doubling the Gaussian changes the value at 100 K by 27%."]}}, "notes_on_the_results": {"remarks": ["1 of the 6 melts ended with crystallites or stacked layers, and is left out."]}, "run_times": ["r²SCAN+rVV10 relaxation, perturbation theory and Allen–Feldman sums in our DFT code (100 atoms): 297 s on 16 vCPUs (AMD EPYC)."]}